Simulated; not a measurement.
{"formula": "KBrCl2", "space_group": "P2_1/c", "property": "electric field gradients and quadrupole couplings", "method": {"name": "r²SCAN+rVV10", "program": "dft", "known_error": "In our tests on 74 crystals, 83 quadrupole couplings of various elements lay typically 10% from the measured ones, and within 25% four times in five, though small ones can be far off."}, "notes": ["The gradients are for atoms at rest. Vzz is the tensor's principal value of largest size. A coupling is the size of eQVzz/h, for the isotope's tabulated quadrupole moment Q (Stone, IAEA, INDC(NDS)-0833, 2021). A site's number counts its element's sites in the structure's order.", "The remaining notes are on the crystal's structure and ground state.", "The gap of a halide in r²SCAN+rVV10 is typically 25 to 35% too narrow, by our tests."], "caution": "Some of these results are doubtful; see the notes after them.", "structure": {"cell": {"a": 8.428, "b": 9.75, "c": 11.753, "beta": 105.5}, "sites": [["K", "4e", 0.0225, 0.1865, 0.4002], ["K", "4e", 0.446, 0.1153, 0.186], ["Br", "4e", 0.152, 0.5139, 0.3833], ["Br", "4e", 0.286, 0.5721, 0.919], ["Cl", "4e", 0.0644, 0.1804, 0.147], ["Cl", "4e", 0.2722, 0.024, 0.6049], ["Cl", "4e", 0.37, 0.1568, 0.9114], ["Cl", "4e", 0.2916, 0.6608, 0.7287]], "relaxed_in": "r²SCAN+rVV10", "starting_structure": "a calculated one from the Open Quantum Materials Database"}, "values": {"sites": {"K1": {"Vzz_1e21_V_per_m2": -0.85, "asymmetry": 0.87, "isotope": "39K", "quadrupole_coupling_size_MHz": 1.25, "highest_NQR_line_MHz": 0.696}, "K2": {"Vzz_1e21_V_per_m2": 1.1, "asymmetry": 0.96, "isotope": "39K", "quadrupole_coupling_size_MHz": 1.61, "highest_NQR_line_MHz": 0.919}, "Br1": {"Vzz_1e21_V_per_m2": 119, "asymmetry": 0.01, "isotope": "79Br", "quadrupole_coupling_size_MHz": 891, "highest_NQR_line_MHz": 446}, "Br2": {"Vzz_1e21_V_per_m2": 121, "asymmetry": 0.04, "isotope": "79Br", "quadrupole_coupling_size_MHz": 902, "highest_NQR_line_MHz": 451}, "Cl1": {"Vzz_1e21_V_per_m2": 25.7, "asymmetry": 0.08, "Vzz_axis": "towards a neighbouring Br", "isotope": "35Cl", "quadrupole_coupling_size_MHz": 50.8, "highest_NQR_line_MHz": 25.4}, "Cl2": {"Vzz_1e21_V_per_m2": 24.2, "asymmetry": 0.04, "Vzz_axis": "towards a neighbouring Br", "isotope": "35Cl", "quadrupole_coupling_size_MHz": 47.8, "highest_NQR_line_MHz": 23.9}, "Cl3": {"Vzz_1e21_V_per_m2": 23.5, "asymmetry": 0.01, "Vzz_axis": "towards a neighbouring Br", "isotope": "35Cl", "quadrupole_coupling_size_MHz": 46.5, "highest_NQR_line_MHz": 23.2}, "Cl4": {"Vzz_1e21_V_per_m2": 24.3, "asymmetry": 0.02, "Vzz_axis": "towards a neighbouring Br", "isotope": "35Cl", "quadrupole_coupling_size_MHz": 47.9, "highest_NQR_line_MHz": 24.0}}}, "ground_state": {"method": "r²SCAN+rVV10", "program": "dft", "energy_above_hull_meV_per_atom": 0, "magnetic_order": "none"}, "notes_on_the_results": {"notes": ["By Löwdin's projections, Cl1's p orbital along the axis of Vzz holds 1.50 electrons, and the two across it 1.97 each on average; Cl2's p orbital along the axis of Vzz holds 1.51 electrons, and the two across it 1.96 each on average; Cl4's p orbital along the axis of Vzz holds 1.52 electrons, and the two across it 1.97 each on average. These counts move charge from anions to cations, so they compare only between sites with like neighbours, and to about 0.03 electron. In our tests such counts followed large changes of a gradient, but not always those of about 10%.", "Where the asymmetry is near 1, Vzz's sign and axis say little.", "The remaining notes are on the crystal's structure and ground state.", "The crystal's relaxation moved far from the starting structure."]}, "run_times": {"this_property": ["r²SCAN+rVV10 single point with electric field gradients (32 atoms, 54 k-points): 12 s on 16 vCPUs (AMD EPYC).", "r²SCAN+rVV10 single point (32 atoms, 54 k-points): 16 s on 16 vCPUs (AMD EPYC).", "Together these used 7.5 vCPU-minutes."]}}